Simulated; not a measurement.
{"formula": "Y3Sb2As", "space_group": "P-3m1", "property": "plasma frequency and Fermi velocity", "method": {"name": "r²SCAN+rVV10", "program": "The DFT code and BoltzTraP2 26.3.1", "known_error": "In our tests on 28 metals, its plasma frequencies missed the measured ones by 13% in the median and were mostly too high, most of all in the magnets Fe and FeSn, at 1.7 and 2.6 times the measured."}, "notes": ["BoltzTraP2 interpolated the bands from 119 irreducible k-points. The sums over the Fermi surface are at 300 K, without spin–orbit coupling. The plasma frequency is Drude's, unscreened. All electrons are taken to have one mean free path λ, which isn't calculated. Correlations that make electrons heavier are left out."], "structure": {"cell": {"a": 4.267, "c": 10.558}, "sites": [["Y", "1a", 0, 0, 0], ["Y", "2d", "1/3", "2/3", 0.3475], ["Sb", "2d", "1/3", "2/3", 0.8272], ["As", "1b", 0, 0, 0.5]], "relaxed_in": "r²SCAN+rVV10", "starting_structure": "a calculated one from the Open Quantum Materials Database"}, "values": {"plasma_frequency_eV": 2.27, "rms_fermi_velocity_1e5_m_per_s": 7.03, "resistivity_times_mean_free_path_1e-16_ohm_m2": 67.5, "lowest_plasma_frequency_eV": 2.2, "highest_plasma_frequency_eV": 2.31, "resistivity_times_mean_free_path_along_best_axis_1e-16_ohm_m2": 65.4, "resistivity_times_mean_free_path_along_worst_axis_1e-16_ohm_m2": 71.9}, "ground_state": {"method": "r²SCAN+rVV10", "program": "dft", "energy_above_hull_meV_per_atom": 19, "magnetic_order": "none"}, "notes_on_the_results": {"notes": ["The plasma frequency is 2.31 eV in the ab plane and 2.20 along c, with a root mean square of 2.27. On their own k-mesh, these sums have 0.11 states per eV and atom at the Fermi level.", "The resistivity times λ is 65.4 × 10⁻¹⁶ Ω m² in the ab plane and 71.9 along c, with a harmonic mean of 67.5."]}, "run_times": {"this_property": ["r²SCAN+rVV10 single point with band energies, 2 runs (6 atoms, 243 k-points): 12 s (bands at 68 k-points) and 14 s (bands at 119 k-points) on 4 vCPUs (AMD EPYC).", "r²SCAN+rVV10 single point with band energies (6 atoms, 243 k-points, bands at 320 k-points): 11 s on 16 vCPUs (AMD EPYC).", "BoltzTraP2, band interpolation and Boltzmann transport, 2 runs (6 atoms, 4 bands): 4 s (119 irreducible k-points) and 7 s (68 irreducible k-points) on 4 vCPUs (Intel Xeon).", "Together these used 5.4 vCPU-minutes."]}}